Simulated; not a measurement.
{"formula": "Hg3Te2Br2", "space_group": "I2_13", "property": "Seebeck coefficient against doping and temperature", "of": {"carriers": "holes"}, "method": {"name": "Boltzmann equation at a constant relaxation time, on r²SCAN's bands with spin–orbit coupling and without rVV10", "program": "The DFT code and BoltzTraP2 26.3.1", "known_error": "In our only tests with gaps over 1 eV in r²SCAN, on three oxides and TiCoSb, whose gaps reach 2.2 eV, it fell short of all 14 measured coefficients, typically by a third."}, "notes": ["BoltzTraP2 interpolated the bands from 117 k-points that symmetry leaves distinct, and misses further points near the edges by about 1 meV.", "Each mass is that of one parabolic band with as many holes and the same conductivity or Seebeck coefficient.", "While one sign of carrier conducts, the coefficient depends on how the relaxation time changes with energy, and not on its length. The second set of values has scattering in proportion to the density of states, which in doped crystals missed measurements by more, nearly always falling short, and sometimes had the wrong sign.", "Doping only moves the Fermi level in the static crystal's bands, which is crude at 10²¹ per cm³. Phonon drag and polarons are left out, and whether the crystal can be so doped or so heated isn't calculated.", "The remaining notes are on the crystal's structure and ground state.", "The gap in r²SCAN+rVV10 is typically 20 to 30% too narrow, by our tests."], "caution": "Some of these results are doubtful; see the notes after them.", "structure": {"cell": {"a": 9.574}, "sites": [["Hg", "12b", 0.3084, 0, 0.25], ["Te", "8a", 0.2794, 0.2794, 0.2794], ["Br", "8a", 0.0199, 0.0199, 0.0199]], "relaxed_in": "r²SCAN+rVV10", "starting_structure": "a measured one from the Crystallography Open Database"}, "values": {"net_doping_per_cm3": [1e+18, 1e+19, 1e+20, 1e+21], "seebeck_coefficient_microvolt_per_K": {"300 K": [724, 526, 329, 142], "600 K": [792, 594, 395, 199], "900 K": [823, 625, 426, 228]}, "seebeck_coefficient_with_scattering_by_density_of_states_microvolt_per_K": {"300 K": [675, 477, 283, 113], "600 K": [775, 577, 380, 193], "900 K": [818, 620, 422, 228]}, "conductivity_over_relaxation_time_1e18_per_ohm_m_s": {"300 K": [0.015, 0.15, 1.5, 13], "600 K": [0.011, 0.11, 1.1, 10], "900 K": [0.0093, 0.093, 0.92, 8.7]}, "fermi_level_below_the_valence_band_top_eV": {"300 K": [-0.16, -0.1, -0.04, 0.04], "600 K": [-0.37, -0.25, -0.13, 0.0], "900 K": [-0.6, -0.42, -0.24, -0.05]}, "conductivity_mass_in_electron_masses": {"300 K": [1.9, 1.9, 1.9, 2.2], "600 K": [2.5, 2.5, 2.5, 2.7], "900 K": [3.0, 3.0, 3.1, 3.2]}, "seebeck_mass_in_electron_masses": {"300 K": [6.0, 6.0, 5.9, 5.7], "600 K": [5.0, 5.0, 5.0, 4.8], "900 K": [4.3, 4.3, 4.3, 4.1]}, "highest_power_factor_over_relaxation_time_1e10_W_per_m_K2_s": {"300 K": 27, "600 K": 41, "900 K": 45}, "doping_at_that_power_factor_per_cm3": {"300 K": 7e+20, "600 K": 1e+21, "900 K": 1e+21}, "seebeck_coefficient_at_that_power_factor_microvolt_per_K": {"300 K": 171, "600 K": 199, "900 K": 228}, "gap_of_these_bands_eV": 1.89}, "ground_state": {"method": "r²SCAN+rVV10", "program": "dft", "energy_above_hull_meV_per_atom": 0, "magnetic_order": "none"}, "notes_on_the_results": {"notes": ["The bands have a gap of 1.89 eV, against a gap of 1.96 eV without spin–orbit coupling.", "Within 0.3 eV of their top, the valence bands have maxima at N (6 valleys), at N (6 valleys, 0.08 eV lower) and at Γ (one valley, in one spin–orbit branch, 0.23 eV lower). Valleys with a barrier of under 15 meV between them count as one. Where the coupling parts the spins, a valley that is named for a point may lie beside it.", "The highest power factor is sought among the dopings of 10¹⁷ to 10²¹ per cm³ that give the coefficient the carriers' own sign, and leave the Fermi level within 0.5 eV of the gap. At 600 and 900 K it is still rising at one of those limits."]}, "run_times": {"this_property": ["r²SCAN single point, 2 runs (14 atoms): 5 s (3×3×3 k-mesh) and 14 s (5×5×5 k-mesh) on 4 vCPUs (AMD EPYC 9R45).", "r²SCAN single point with band energies, 4 runs (14 atoms, 3×3×3 k-mesh): from 21 s (bands at 23 k-points) to 67 s (bands at 57 k-points) on 4 vCPUs (Intel Xeon), summing to 2.5 min.", "r²SCAN+SOC single point with band energies, 3 runs (14 atoms, 3×3×3 k-mesh): from 21 s (bands at 11 k-points) to 2.7 min (bands at 82 k-points) on 16 vCPUs (Intel Xeon), summing to 5.1 min.", "BoltzTraP2, band interpolation and Boltzmann transport (14 atoms, 40 bands, 117 irreducible k-points): 5 s on 4 vCPUs (AMD EPYC).", "BoltzTraP2, band interpolation and search for valleys (14 atoms, 40 bands, 117 irreducible k-points): 2 s on 4 vCPUs (AMD EPYC).", "Together these used 93 vCPU-minutes."]}}